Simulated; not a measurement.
{"material": "amorphous SiO₂/largely crystalline HfO₂ with an oxide layer of 50% Na and 50% Tc, at 10.9×10¹⁴ cations/cm²", "family": "thinner and thicker dipole layers between amorphous silica and largely crystalline hafnia", "design": {"dopant": "Na", "codopant": "Tc", "share": 50, "cations": 12}, "added_cations_1e14_per_cm2": {"Na": 5.44, "Tc": 5.44}, "method": "Learned potentials made this structure. NEP89 quenched the two films, and PET-MAD relaxed them, and then, with every mass set to 25 u, melted the middle of the stack at 5000 K, held it at 3200 K for 4.5 ps, cooled it to 1400 K in 9 ps and then to 100 K, and relaxed it. r²SCAN at 500 eV (PAW, Γ point, dipole correction) then relaxed it for up to 12 steps, towards 0.12 eV/Å. Atoms tagged 0 stayed where the potentials put them, and those tagged 2 moved as one body. The undoped stacks' and crystalline oxides' values were calculated beforehand in the DFT code, with the same PAW files. A threshold shift is the vacuum step of a blank, which is the same stack with a layer of HfO₂, less this stack's. In trials with Tc alone, at eight cations a cell, no chain of bonds joined the silica to the hafnia in 8 of 11 cells. The shift of such a cell is that of two separate faces with the oxide between them, and not of a bonded gate stack. The blank's layer has as many cations as this one. What HSE06 adds to the blank is taken from a blank with eight. No cell was tested for whether bonds still join the silica to the hafnia.", "check_against_measurements": "At this dose the method failed its check. With La, Al and Y, mean shifts from the blank were 0.37 V off, where predicting no shift gives 0.29, though the three came out in the measured order. From the stack with no layer, which wasn't the check's zero, they were 0.20 V off. The measured values were interpolated or scaled from other doses, and the other elements and quantities are unchecked at this one. No measured shift was compared for Na. No measured shift was compared for Tc.", "limits": "There is no silicon channel, gate metal or fixed charge, and the layer was put at the interface by hand. The potentials have no explicit long-range electrostatics. PET-MAD's energies favour large dipoles more than r²SCAN's do, so it probably exaggerates differences between layers. The slab's free faces can set its gap. The melt's height is fixed by an assumed volume for each oxide, which the added thickness mostly repeats.", "note": "This is one small glass. Its step scatters from glass to glass by 0.6 to 1.2 V, depending on the layer, so only the mean of many is a prediction. A state's shares are as the DFT code divides it among the atoms, and another division would give other shares.", "zero_of_the_shifts": "The blank only adds HfO₂ to HfO₂, which should shift nothing, yet its vacuum step lies 0.41 ± 0.05 V from that of the stack with no layer, for an unknown cause. So the zero of these shifts is unsure by about that much, and those from the blank were mostly more negative than the measured ones.", "r2SCAN": {"vacuum_step_hafnia_less_silica_eV": -0.574, "slab_gap_eV": 1.386, "highest_filled_state_shares": {"Si": 0.05, "O": 0.93, "Hf": 0.0, "Tc": 0.0, "Na": 0.01}, "lowest_empty_state_shares": {"Si": 0.0, "O": 0.49, "Hf": 0.02, "Tc": 0.49, "Na": 0.0}, "threshold_shift_V": -1.397, "largest_force_left_eV_per_angstrom": 0.432, "dopants": {"Na": {"effective_coordination_number": 4.59, "oxygen_bond_angstrom": 2.363, "share_of_its_oxygens_on_Si": 0.37, "share_of_its_oxygens_on_Hf": 0.22}, "Tc": {"effective_coordination_number": 3.93, "oxygen_bond_angstrom": 1.712, "share_of_its_oxygens_on_Si": 0.04, "share_of_its_oxygens_on_Hf": 0.29}}, "Si_O_Si_bridges": 46, "oxygens_on_one_Si": 4, "O_O_bonds": 0}, "structure_from_the_learned_potentials": {"cell_angstrom": [10.5, 10.5, 32.0], "elements": "Si O Si O O Si Si O Si O O O O Si O Si O O O O Si O Si O O Si Si Si O O O O Si O O Si O O O Si O O O Si O Si O O O O O O O Si Si O O O O O O O Si Si Si O Si O O Si O O O Hf O O O Hf Hf O Hf O O O O O O O O O O Hf O O O Hf O O O Hf O O O O O Hf O O O Hf O Hf O Hf Hf O Hf O O O O O Hf Hf O Hf Hf O O O Hf O Hf Hf O O Hf O O O Hf O Hf Hf O O O O O Tc Na Tc O O O O Tc O O Na Na Tc O O Na O O O O Tc O O Na O O O O O Tc Na", "tags": "000011000110111111111010000111101010110101001101010011001110000000001100122111212212122122211111112122112221221221221211122211112212211221222111111111111111111111111111111111111111", "positions_angstrom": [[4.75, 7.036, 8.632], [2.42, 5.132, 5.886], [0.911, 1.338, 6.151], [9.968, 1.146, 5.382], [8.4, 0.83, 12.005], [7.319, 5.675, 9.266], [4.015, 5.354, 6.264], [6.361, 6.863, 8.842], [9.177, 10.267, 5.815], [10.324, 8.066, 9.948], [5.769, 0.467, 12.077], [8.077, 5.046, 7.985], [2.285, 3.595, 12.537], [4.108, 0.761, 12.097], [6.486, 4.557, 10.131], [10.495, 8.155, 11.568], [3.163, 4.515, 10.212], [6.94, 8.024, 11.892], [4.517, 0.232, 9.161], [2.152, 8.954, 9.186], [1.757, 4.677, 9.421], [4.184, 5.686, 7.873], [3.629, 9.429, 9.792], [8.884, 2.545, 8.097], [4.571, 6.675, 5.476], [6.017, 2.934, 6.239], [1.333, 4.062, 6.48], [6.964, 1.348, 11.484], [9.444, 7.236, 12.381], [7.339, 5.428, 12.513], [3.402, 10.011, 11.296], [9.097, 10.41, 7.455], [0.732, 3.402, 12.049], [2.568, 8.235, 5.495], [4.01, 2.153, 11.166], [8.727, 3.839, 7.124], [10.433, 9.71, 11.983], [6.894, 1.35, 9.846], [7.56, 3.459, 6.034], [7.937, 6.856, 11.812], [10.188, 4.301, 6.487], [6.948, 2.894, 12.015], [1.618, 2.688, 5.645], [0.97, 7.788, 8.848], [1.426, 6.234, 9.058], [9.919, 0.64, 11.468], [4.386, 8.223, 7.572], [0.452, 1.783, 11.929], [6.209, 0.022, 7.491], [9.788, 0.728, 9.859], [0.701, 8.116, 7.313], [10.209, 9.089, 5.295], [0.671, 3.985, 10.444], [3.568, 3.656, 11.534], [6.171, 10.5, 5.861], [0.667, 1.459, 7.751], [8.4, 6.216, 10.323], [4.806, 4.458, 12.231], [4.288, 7.882, 9.948], [5.818, 1.536, 5.4], [7.659, 10.104, 5.285], [1.819, 3.884, 8.001], [4.148, 8.184, 5.949], [5.887, 1.155, 8.601], [1.2, 8.951, 6.009], [4.926, 4.071, 5.847], [9.696, 1.158, 8.341], [5.078, 9.391, 5.36], [10.12, 4.09, 12.89], [6.346, 4.378, 11.766], [1.77, 10.483, 6.021], [5.759, 2.565, 7.81], [6.609, 7.796, 22.934], [4.19, 2.423, 26.29], [0.19, 9.427, 24.702], [6.581, 4.047, 22.991], [7.536, 0.919, 19.03], [7.875, 0.662, 21.49], [6.856, 7.673, 25.188], [9.288, 7.62, 22.722], [4.193, 5.922, 26.289], [3.047, 0.674, 26.712], [5.35, 5.395, 17.366], [5.489, 7.672, 26.66], [1.366, 4.104, 23.009], [0.192, 5.925, 24.702], [5.44, 9.426, 24.704], [2.594, 5.748, 17.296], [0.237, 4.173, 26.657], [7.966, 2.423, 24.899], [7.968, 5.924, 24.897], [0.126, 5.996, 22.549], [3.835, 9.885, 20.729], [10.263, 4.045, 16.682], [5.456, 2.438, 18.288], [5.19, 5.973, 22.605], [9.076, 5.908, 20.969], [8.876, 2.431, 21.162], [8.296, 4.174, 26.71], [7.891, 7.569, 21.248], [5.438, 2.424, 24.703], [3.048, 7.674, 26.711], [6.849, 8.566, 16.509], [9.346, 4.254, 22.832], [0.187, 2.422, 24.699], [9.442, 2.422, 26.287], [3.046, 4.174, 26.715], [4.014, 0.674, 22.916], [5.488, 4.172, 26.659], [9.444, 9.422, 26.29], [6.592, 0.692, 23.083], [9.441, 5.922, 26.287], [0.24, 0.674, 26.659], [7.93, 4.27, 21.39], [1.605, 4.174, 25.186], [2.718, 9.424, 24.9], [5.083, 9.382, 22.545], [5.44, 5.923, 24.702], [1.293, 0.671, 23.157], [9.326, 0.629, 22.889], [3.78, 2.023, 20.706], [8.298, 0.675, 26.714], [4.192, 9.424, 26.289], [6.855, 0.674, 25.189], [6.284, 9.826, 20.908], [2.413, 0.641, 21.521], [5.102, 0.685, 19.827], [4.137, 7.338, 18.991], [2.715, 2.424, 24.901], [2.719, 5.922, 24.9], [5.117, 2.418, 22.589], [5.488, 0.675, 26.661], [1.605, 0.673, 25.185], [10.43, 9.341, 22.592], [1.235, 2.313, 21.139], [7.967, 9.424, 24.906], [1.607, 7.673, 25.186], [4.058, 4.243, 22.311], [8.298, 7.671, 26.714], [0.239, 7.675, 26.658], [6.854, 4.173, 25.186], [1.503, 5.828, 21.094], [2.351, 4.067, 21.081], [10.367, 2.444, 22.65], [8.364, 6.266, 16.641], [1.09, 9.724, 20.996], [3.656, 0.915, 13.568], [1.401, 8.414, 14.7], [2.174, 2.701, 16.995], [0.719, 3.147, 17.764], [8.94, 3.993, 10.914], [3.974, 5.791, 18.273], [1.095, 4.038, 19.198], [1.252, 7.718, 23.087], [2.553, 0.17, 16.102], [1.484, 7.573, 11.969], [3.22, 9.572, 17.185], [4.129, 7.606, 22.349], [3.89, 8.072, 13.513], [9.144, 4.824, 14.718], [10.365, 10.01, 19.033], [2.307, 7.504, 13.62], [7.755, 3.856, 19.179], [8.871, 9.416, 20.997], [5.932, 9.093, 13.456], [3.79, 8.24, 16.323], [10.351, 1.733, 18.21], [4.578, 10.388, 18.034], [1.989, 9.129, 18.282], [8.049, 7.762, 17.395], [7.719, 2.576, 16.708], [6.291, 2.099, 20.969], [2.677, 2.306, 14.789], [2.34, 5.916, 14.16], [3.753, 4.636, 19.589], [9.467, 8.705, 17.355], [7.6, 7.604, 19.097], [6.51, 5.891, 21.126], [7.179, 2.482, 18.291], [2.507, 7.881, 20.684]]}, "structure_after_r2SCAN": {"cell_angstrom": [10.5, 10.5, 32.0], "elements": "Si O Si O O Si Si O Si O O O O Si O Si O O O O Si O Si O O Si Si Si O O O O Si O O Si O O O Si O O O Si O Si O O O O O O O Si Si O O O O O O O Si Si Si O Si O O Si O O O Hf O O O Hf Hf O Hf O O O O O O O O O O Hf O O O Hf O O O Hf O O O O O Hf O O O Hf O Hf O Hf Hf O Hf O O O O O Hf Hf O Hf Hf O O O Hf O Hf Hf O O Hf O O O Hf O Hf Hf O O O O O Tc Na Tc O O O O Tc O O Na Na Tc O O Na O O O O Tc O O Na O O O O O Tc Na", "tags": "000011000110111111111010000111101010110101001101010011001110000000001100122111212212122122211111112122112221221221221211122211112212211221222111111111111111111111111111111111111111", "positions_angstrom": [[4.75, 7.036, 8.632], [2.42, 5.132, 5.886], [0.911, 1.338, 6.151], [9.968, 1.146, 5.382], [8.423, 0.827, 11.99], [7.317, 5.679, 9.265], [4.015, 5.354, 6.264], [6.361, 6.863, 8.842], [9.177, 10.267, 5.815], [10.323, 8.038, 9.955], [5.786, 0.446, 12.048], [8.077, 5.046, 7.985], [2.301, 3.616, 12.473], [4.14, 0.764, 12.081], [6.501, 4.553, 10.134], [10.465, 8.151, 11.574], [3.191, 4.523, 10.172], [6.811, 7.99, 11.963], [4.513, 0.225, 9.158], [2.143, 8.958, 9.2], [1.774, 4.689, 9.402], [4.184, 5.686, 7.873], [3.629, 9.425, 9.801], [8.884, 2.545, 8.097], [4.571, 6.675, 5.476], [6.017, 2.934, 6.239], [1.333, 4.062, 6.48], [6.983, 1.329, 11.473], [9.367, 7.289, 12.392], [7.348, 5.408, 12.511], [3.421, 10.0, 11.312], [9.097, 10.41, 7.455], [0.742, 3.409, 12.004], [2.568, 8.235, 5.495], [4.022, 2.141, 11.122], [8.727, 3.839, 7.124], [10.465, 9.712, 11.964], [6.906, 1.345, 9.834], [7.56, 3.459, 6.034], [7.865, 6.878, 11.826], [10.188, 4.301, 6.487], [6.951, 2.875, 12.004], [1.618, 2.688, 5.645], [0.97, 7.788, 8.848], [1.445, 6.241, 9.043], [9.94, 0.643, 11.459], [4.386, 8.223, 7.572], [0.473, 1.792, 11.9], [6.209, 0.022, 7.491], [9.799, 0.719, 9.853], [0.701, 8.116, 7.313], [10.209, 9.089, 5.295], [0.684, 3.992, 10.406], [3.588, 3.647, 11.477], [6.171, 10.5, 5.861], [0.667, 1.459, 7.751], [8.363, 6.258, 10.337], [4.811, 4.432, 12.217], [4.274, 7.87, 9.946], [5.818, 1.536, 5.4], [7.659, 10.104, 5.285], [1.819, 3.884, 8.001], [4.148, 8.184, 5.949], [5.887, 1.155, 8.601], [1.2, 8.951, 6.009], [4.926, 4.071, 5.847], [9.696, 1.158, 8.341], [5.078, 9.391, 5.36], [10.132, 4.124, 12.817], [6.356, 4.357, 11.766], [1.77, 10.483, 6.021], [5.759, 2.565, 7.81], [6.381, 9.003, 22.431], [3.961, 3.604, 25.798], [-0.039, 10.608, 24.21], [6.375, 5.208, 22.488], [7.845, 2.216, 18.509], [7.668, 1.841, 20.976], [6.627, 8.854, 24.695], [9.057, 8.8, 22.264], [3.964, 7.103, 25.797], [2.818, 1.855, 26.22], [5.713, 6.515, 17.411], [5.26, 8.852, 26.168], [1.145, 5.317, 22.546], [-0.037, 7.106, 24.21], [5.211, 10.607, 24.212], [3.029, 6.919, 16.951], [0.008, 5.354, 26.165], [7.737, 3.604, 24.406], [7.739, 7.104, 24.405], [-0.095, 7.174, 22.062], [3.577, 11.063, 20.248], [10.496, 4.564, 16.346], [5.459, 3.375, 17.745], [4.96, 7.132, 22.095], [8.888, 7.09, 20.494], [8.652, 3.628, 20.716], [8.067, 5.354, 26.218], [7.694, 8.738, 20.78], [5.208, 3.605, 24.211], [2.819, 8.855, 26.219], [6.751, 9.109, 15.863], [9.126, 5.446, 22.38], [-0.042, 3.603, 24.207], [9.213, 3.603, 25.794], [2.817, 5.355, 26.222], [3.796, 1.864, 22.385], [5.259, 5.353, 26.167], [9.215, 10.603, 25.798], [6.378, 1.864, 22.578], [9.212, 7.103, 25.795], [0.011, 1.855, 26.167], [7.735, 5.466, 20.925], [1.376, 5.354, 24.694], [2.489, 10.605, 24.408], [4.864, 10.562, 22.028], [5.211, 7.104, 24.21], [1.075, 1.848, 22.657], [9.103, 1.808, 22.397], [3.538, 3.243, 20.172], [8.069, 1.856, 26.222], [3.963, 10.604, 25.796], [6.626, 1.854, 24.696], [6.045, 11.053, 20.351], [2.143, 1.845, 21.001], [4.784, 1.872, 19.32], [4.417, 8.761, 18.477], [2.486, 3.605, 24.409], [2.49, 7.103, 24.408], [4.931, 3.57, 22.106], [5.259, 1.856, 26.169], [1.376, 1.854, 24.693], [10.204, 10.518, 22.106], [1.014, 3.56, 20.694], [7.738, 10.605, 24.414], [1.378, 8.854, 24.694], [3.839, 5.365, 21.985], [8.069, 8.852, 26.221], [0.01, 8.856, 26.166], [6.625, 5.354, 24.694], [1.24, 6.965, 20.574], [2.198, 5.276, 20.69], [10.137, 3.636, 22.177], [8.569, 7.102, 16.456], [0.856, 10.898, 20.506], [3.717, 0.96, 13.556], [1.356, 8.444, 14.739], [2.661, 3.744, 16.449], [1.229, 3.958, 17.34], [8.945, 4.042, 10.9], [4.265, 7.109, 18.079], [1.559, 5.077, 18.616], [1.032, 8.896, 22.58], [1.829, 0.987, 15.743], [1.424, 7.519, 12.03], [2.85, 10.566, 16.736], [3.921, 8.774, 21.837], [3.793, 7.636, 13.666], [9.176, 5.122, 14.523], [10.193, 10.918, 18.531], [2.132, 7.358, 13.729], [7.601, 5.028, 18.727], [8.648, 10.58, 20.517], [5.703, 9.061, 13.591], [3.722, 9.477, 15.812], [11.26, 2.455, 18.021], [3.997, 11.673, 17.552], [1.838, 9.783, 17.872], [8.013, 8.642, 16.914], [7.738, 3.84, 16.217], [6.068, 3.223, 20.424], [2.892, 2.681, 14.502], [1.848, 5.802, 14.292], [3.815, 6.262, 19.576], [9.29, 9.758, 16.732], [7.519, 8.732, 18.607], [6.331, 7.079, 20.658], [7.171, 3.645, 17.789], [2.287, 9.025, 20.199]]}, "run_times": ["melt and quench of 2 cells with the learned potential PET-MAD, 64 runs (180 atoms): 3,535 to 6,091 s each on 4 vCPUs (AMD EPYC).", "r²SCAN relaxation, 128 runs (180 atoms): 208 to 1,401 s each on 16 vCPUs (AMD EPYC, Intel Xeon).", "HSE06 single point (180 atoms): 2,008 s on 16 vCPUs (AMD EPYC)."]}